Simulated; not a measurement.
{"formula": "HfZrMo", "space_group": "I4mm", "property": "optical response and colour of a metal", "method": {"name": "r²SCAN", "program": "dft", "known_error": "In our tests on 21 metals, its reflectance near 633 nm missed the measured one by 4 percentage points in the median, but by 19 to 28 in copper, TiN and AuAl₂, and in an earlier test by 38 in VN."}, "notes": ["The spectrum is that of independent particles, without local fields or spin–orbit coupling. The free electrons' damping isn't calculated, but taken as 0.1 eV. The transitions between bands are smeared by 0.1 eV, and their lifetimes, which would smooth peaks and dips, are left out.", "A reflectance is a flat surface's at normal incidence, and the colour is that of its mirror reflection in daylight. They and ε are means over polarisations. The film is free-standing and has that mean ε, and the sunlight is AM1.5G. The sphere is far smaller than the wavelength, and a value for a range is a mean over photon energy. The dip is the lowest clear local minimum from 390 to 750 nm, and its place is only rough.", "These are the figures of the magnetic order that is given, and can change much with that order. The plasma energy and colour can be far off if the moments are false.", "The lowest plasmon is taken as the first energy at which ε₁ rises through zero with an ε₂ under 2, or under 5 if that zero is sharp. The strongest peak of energy loss can lie far higher. Over 8 eV ε₁ often grazes zero, so the plasmon can be many eV wide, and another zero could have counted. Its energy hasn't been tested against measurement."], "caution": "The crystal's structure or ground state is in some doubt; see the notes after the results.", "structure": {"cell": {"a": 3.38, "c": 10.591}, "sites": [["Hf", "2a", 0, 0, 0], ["Zr", "2a", 0, 0, 0.2933], ["Mo", "2a", 0, 0, 0.644]], "relaxed_in": "r²SCAN", "starting_structure": "a calculated one from the Alexandria database"}, "values": {"unscreened_plasma_energy_of_free_electrons_eV": 4.48, "least_unscreened_plasma_energy_over_polarisations_eV": 3.5, "polarisation_of_plasmon_and_onset": "across c", "lowest_plasmon_eV": 12.84, "interband_onset_eV": null, "reflectance_percent": {"450 nm": 51, "550 nm": 49, "633 nm": 48, "650 nm": 50}, "permittivity_at_633_nm": {"ε1": 3.0, "ε2": 17}, "dip_in_reflectance": {"wavelength_nm": 600, "reflectance_percent": 47}, "interband_ε2": {"0.5 eV": 58, "0.75 eV": 64, "1 eV": 38, "1.25 eV": 26, "1.5 eV": 21, "2 eV": 17, "3 eV": 20, "5 eV": 11}, "colour_CIELAB": {"L*": 75, "a*": 0, "b*": -3, "C*": 3}, "sunlight_absorbed_by_an_opaque_piece_percent": 42, "daylight_through_a_10_nm_film_percent": 24, "width_of_hyperbolic_range_eV": 0.0, "absorption_of_a_small_sphere_in_water_um2_per_um3": {"400 to 700 nm": 11, "700 to 1350 nm": 5.6}, "mean_interband_ε2_from_800_to_2500_nm": 41}, "ground_state": {"method": "r²SCAN", "program": "dft", "energy_above_hull_meV_per_atom": 119, "magnetic_order": "ferromagnetic", "kind_of_order_is_decided_in_this_method": false}, "notes_on_the_results": {"notes": ["The free electrons' plasma energy is 4.48 eV (4.9 across c and 3.5 along c). The plasmon is given for light polarised across c, where the crystal conducts best. That polarisation's ε₁ first rises through zero at 1.80 eV, but with an ε₂ of 20 that is too damped to count as a plasmon. The lowest zero that is sharp, or has little loss, is the plasmon at 12.84 eV.", "Up to 8 eV, the mean ε₂ of the transitions between bands has a local peak of 21 at 3.3 eV. For light polarised across c, the ε₂ of the transitions between bands is already over 1 at 0.3 eV, the lowest energy that is looked at, so no onset is given. A clear window, in which it stays under 1 just above the plasmon, is looked for only where the plasmon lies under 5 eV.", "At 633 nm, depending on the polarisation, it reflects 49% across c and 47% along c, a contrast of 2 points.", "The absorption of a small sphere of it in water has no strong, clear peak between 0.5 and 5 eV, but rises to 45 μm² per μm³ by 5 eV. The sphere's plasmon needs ε₁ near −3.5 and a small ε₂.", "From 0.39 eV to 0.69 eV, ε₁ is negative for one polarisation and positive for another, and that is the widest of several such stretches. But to count as hyperbolic it has to be larger in size than ε₂ in both, and no such range is 0.05 eV wide. Within that stretch it comes nearest at 0.53 eV, where ε is −60 + 61i across c and 29 + 93i along c.", "The remaining notes are on the crystal's structure and ground state.", "The magnetic order is undecided, since the lowest states are too close to rank with confidence. DFT often gives a metal weak moments that the real one lacks, so this one's may not be real."]}, "run_times": {"this_property": ["r²SCAN single point with independent-particle optics (3 atoms, 4,000 k-points, 62 bands, k·p interpolation between the k-points, spin-polarised): 4.2 min on 4 vCPUs (Intel Xeon)."]}}